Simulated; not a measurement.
{"formula": "Ag6ZnAl5", "space_group": "C2/m", "property": "orbital make-up of the electronic states", "method": {"name": "r²SCAN, with Löwdin's projections of the states", "program": "our DFT code", "known_error": "In our tests on 61 crystals, our DFT code and VASP agreed within 0.05 eV on a centre and 1 point on a share nine times in ten, but another choice of orbitals often changes a share by 10 to 60% of itself, and typically moves a centre by 0.1 eV, or by 0.3 for an early metal's d and 0.7 for a metal's p."}, "notes": ["Our DFT code projects the states on free atoms' orbitals, made orthogonal by Löwdin's method, and our own script averages over energy, so counts and shares are approximate.", "A shell's centre is the mean energy of the middle 80% of its filled states, over all its element's atoms, and its marks are the means around their 10% and 90% points. Its count includes its share of the bonds, so a formally empty shell has one too.", "In our tests against measurement (in arXiv:1505.05245 and arXiv:2007.11150), r²SCAN put the d states of Zn and Cd 1.6 to 3.2 eV too high.", "Energies are from the Fermi level, and states are counted down to −12 eV, or −17 for Zn 3d and Al 3p. A shell may have gaps between its marks, so its centre is a mean and needn't be a level. Weight in a distant band can pull a mark far out, and the centre too.", "Densities of states are of both spins, and are converged to about 5%, except beside narrow peaks and in dips. Those at the Fermi level are averaged over about 0.1 eV, so beside a steep edge they take in its tail."], "caution": "Some of these results are doubtful; see the notes after them.", "structure": {"cell": {"a": 9.101, "b": 8.631, "c": 5.068, "beta": 101.13}, "sites": [["Ag", "4i", 0.2507, 0, 0.7479], ["Ag", "8j", 0.2488, 0.3329, 0.7504], ["Zn", "2a", 0, 0, 0], ["Al", "2d", 0, 0.5, 0.5], ["Al", "4g", 0, 0.332, 0], ["Al", "4h", 0, 0.1655, 0.5]], "relaxed_in": "r²SCAN", "starting_structure": "a calculated one from the Alexandria database"}, "values": {"filled_shells": {"Ag 4d": {"electrons_per_atom": 9.8, "centre_eV": -5.72, "lower_mark_eV": -7.0, "upper_mark_eV": -4.3}, "Zn 3d": {"electrons_per_atom": 10.0, "centre_eV": -7.9, "lower_mark_eV": -8.1, "upper_mark_eV": -7.1}, "Al 3p": {"electrons_per_atom": 2.5, "centre_eV": -4.04, "lower_mark_eV": -8.1, "upper_mark_eV": -0.7}}, "states_at_the_fermi_level_per_eV_per_atom": 0.32, "mean_states_per_eV_per_atom_in_ranges_from_the_fermi_level": {"−1.5 to 0 eV": 0.29, "−0.3 to 0 eV": 0.29, "0 to 0.3 eV": 0.3, "0 to 1.5 eV": 0.3}, "shares_at_the_fermi_level_percent": {"Al 3p": 44, "Ag 4d": 10, "the rest": 45}, "states_at_the_fermi_level_per_eV_per_atom_of_its_element": {"Ag 4d": 0.067, "Zn 3d": 0.011, "Al 3p": 0.34}}, "ground_state": {"method": "r²SCAN", "program": "our DFT code", "energy_above_hull_meV_per_atom": 34, "magnetic_order": "none"}, "notes_on_the_results": {"notes": ["Within 1.5 eV of the Fermi level the density of states, per eV and atom and averaged over about 0.1 eV, is highest (0.34) at +0.55 eV. Within 1.5 eV of the Fermi level it is lowest (0.28) at −0.70 eV.", "The rest of the states lies in shells that aren't named, such as most elements' outer s, or in no orbital, as between the atoms. At the Fermi level it is so large that the named shells are a poor description. Most metals' empty p shells aren't projected on, so their neighbours' counts and shares take in part of that weight."]}, "run_times": {"this_property": ["Our DFT code, r²SCAN single point with density of states (12 atoms, 252 k-points, 1,573-point k-mesh for the density of states): 30 s on 16 vCPUs (AMD EPYC)."]}}